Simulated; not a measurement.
{"formula": "Li3NpV2Se6", "space_group": "P-1", "property": "band gap", "method": {"name": "HSE06, without phonons or spin–orbit coupling", "program": "dft", "known_error": "We have no test on such magnets, and in our tests on four magnetic dioxides of actinides HSE06 missed the measured gap by 0.3 eV on average."}, "notes": ["The least direct gap is taken within one spin.", "HSE06 can open a false gap in a magnetic chalcogenide, pnictide or intermetallic compound of V, Cr, Fe, Co or Ni that is really a metal, or make a real gap far too wide: in one of our tests three times the measured one.", "Spin–orbit coupling, which is left out, splits a partly filled f shell, and may change this gap markedly.", "Coordinates of k are in the reciprocal axes of the conventional cell.", "The remaining notes are on the crystal's structure and ground state.", "A partly filled 5f shell has several states in r²SCAN, and a calculation can end in one that is up to 0.1 eV per atom above the lowest, with another gap and another ranking of the magnetic orders. An order of the 5f electrons can distort a crystal far more here than it really does: in our tests it strained a cubic one by 3.5%.", "The ground state's moments on neptunium are the spins alone, without the orbital moments that spin–orbit coupling brings. The real moments on neptunium, and their order, may be quite different, or they may vanish.", "r²SCAN puts the filled 5f levels of neptunium too high and the empty ones too low, so the real gap may be much wider than r²SCAN's.", "r²SCAN can choose the wrong magnetic order, or give one to a crystal that really has none."], "caution": "Some of these results are doubtful; see the notes after them.", "values": {"band_gap_eV": 1.25, "gap_type": "indirect", "valence_top_at": "zone-boundary point k = (0, 0.5, 0.5)", "conduction_bottom_at": "zone-boundary point k = (0.5, 0.5, 0.5)", "least_direct_gap_eV": 1.34, "least_direct_gap_at": "zone-boundary point k = (0.5, 0, −0.5)", "band_gap_with_spin_orbit_eV": null}, "structure": {"cell": {"a": 6.578, "b": 6.579, "c": 6.815, "alpha": 71.11, "beta": 81.15, "gamma": 60.97}, "sites": [["Li", "1a", 0, 0, 0], ["Li", "2i", 0.3245, 0.3501, 0.0019], ["Np", "1g", 0, 0.5, 0.5], ["V", "2i", 0.3448, 0.8443, 0.4995], ["Se", "2i", 0.0027, 0.7754, 0.7364], ["Se", "2i", 0.3525, 0.0649, 0.7475], ["Se", "2i", 0.3546, 0.5809, 0.2656]], "relaxed_in": "r²SCAN", "starting_structure": "a calculated one from the Alexandria database"}, "ground_state": {"method": "r²SCAN", "program": "dft", "energy_above_hull_meV_per_atom": 0, "band_gap_eV": 0.34, "band_gap_with_spin_orbit_eV": 0.29, "magnetic_order": "ferromagnetic", "kind_of_order_is_decided_in_this_method": false}, "notes_on_the_results": {"notes": ["Both edges belong to the majority spin.", "HSE06's state is the lower of two that were found with the d or f orbitals filled differently, by 2 meV per atom.", "HSE06 with spin–orbit coupling isn't set up here for magnets. The change that the coupling makes in r²SCAN would leave a gap of 1.20 eV, but what it does to this partly filled shell there needn't hold in HSE06.", "The remaining notes are on the crystal's structure and ground state.", "The crystal's relaxation began in space group C2/m with 12 atoms in the primitive cell, and didn't keep that symmetry.", "The magnetic order is undecided, since an order that lay near or below parallel spins in rougher runs has no final run on this structure."]}, "run_times": {"this_property": ["HSE06 single point with band energies, 2 runs (12 atoms, 36 k-points, bands at 8 k-points, spin-polarised): 9.6 to 20 min each on 16 vCPUs.", "PBEsol+U single point, 2 runs (12 atoms, 18 k-points, spin-polarised): 24 s to 2.2 min each on 4 vCPUs (Intel Xeon).", "PBEsol+U search for the lowest filling of the orbitals (12 atoms, 18 k-points, spin-polarised, light settings): 5.1 min on 4 vCPUs (Intel Xeon).", "Together these used 8.4 vCPU-hours."]}}